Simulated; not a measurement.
{"formula": "Ca3Au2Zn", "space_group": "P4/mmm", "property": "plasma frequency and Fermi velocity", "method": {"name": "r²SCAN", "program": "The DFT code and BoltzTraP2 26.3.1", "known_error": "In our tests on 28 metals, its plasma frequencies missed the measured ones by 13% in the median and were mostly too high, most of all in the magnets Fe and FeSn, at 1.7 and 2.6 times the measured."}, "notes": ["BoltzTraP2 interpolated the bands from 2288 irreducible k-points. The sums over the Fermi surface are at 300 K, without spin–orbit coupling. The plasma frequency is Drude's, unscreened. All electrons are taken to have one mean free path λ, which isn't calculated. Correlations that make electrons heavier are left out."], "caution": "The crystal's structure or ground state is in some doubt; see the notes after the results.", "values": {"plasma_frequency_eV": 6.18, "rms_fermi_velocity_1e5_m_per_s": 7.01, "resistivity_times_mean_free_path_1e-16_ohm_m2": 10.1, "lowest_plasma_frequency_eV": 6.14, "highest_plasma_frequency_eV": 6.27, "resistivity_times_mean_free_path_along_best_axis_1e-16_ohm_m2": 10.1, "resistivity_times_mean_free_path_along_worst_axis_1e-16_ohm_m2": 10.1}, "structure": {"cell": {"a": 3.615, "c": 10.901}, "sites": [["Ca", "1a", 0, 0, 0], ["Ca", "2g", 0, 0, 0.3288], ["Au", "2h", 0.5, 0.5, 0.1675], ["Zn", "1d", 0.5, 0.5, 0.5]], "relaxed_in": "r²SCAN", "starting_structure": "a calculated one from the Alexandria database"}, "ground_state": {"method": "r²SCAN", "program": "dft", "energy_above_hull_meV_per_atom": 62, "magnetic_order": "none"}, "notes_on_the_results": {"notes": ["The plasma frequency is 6.14 eV in the ab plane and 6.27 along c, with a root mean square of 6.18. On their own k-mesh, these sums have 0.71 states per eV and atom at the Fermi level.", "The remaining notes are on the crystal's structure and ground state.", "Another structure of this formula, one from Alexandria in space group Pnma, lies 41 meV per atom below the crystal.", "Spin–orbit coupling takes the ground state's density of states at the Fermi level from 0.70 to 0.53 per eV per atom. So large a change may come from a sharp peak, and is then unreliable."]}, "run_times": {"this_property": ["r²SCAN single point with band energies, 2 runs (6 atoms, 324 k-points): 17 s (bands at 60 k-points) and 18 s (bands at 140 k-points) on 4 vCPUs (Intel Xeon).", "r²SCAN single point with band energies, 8 runs (6 atoms, 324 k-points): from 8 s (bands at 320 k-points) to 23 s (bands at 355 k-points) on 16 vCPUs, summing to 1.9 min.", "BoltzTraP2, band interpolation and Boltzmann transport, 5 runs (6 atoms, 7 bands): from 11 s (355 irreducible k-points) to 51 s (2,288 irreducible k-points) on 4 vCPUs (AMD EPYC), summing to 1.7 min.", "Together these used 39 vCPU-minutes."]}}